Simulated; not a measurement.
{"formula": "ZnSeO3", "space_group": "Pnma", "property": "point defect", "of": {"defect": "C on O's site", "site": ["O", "8d", 0.1878, 0.0777, 0.3679]}, "method": {"name": "r²SCAN supercell at one k-point, searched from several starting structures in PBEsol, relaxed in VASP, given its energies by single points in our DFT code, corrected for its size, and set against HSE06's band edges", "program": "VASP 6.6.1 for the supercells' structures, with our DFT code for their energies, our DFT code for the band edges and the permittivity, and pydefect 0.10.1 for the correction", "known_error": "Twenty-four acceptors' levels were 0.26 eV from measured ones on average, and mostly too deep; formation energies were 0.5 eV off for Schottky and Frenkel pairs, nearly all in halides, and a like calculation of neutral oxygen vacancies was 0.8 eV off. All those tests but the oxygen vacancies' had VASP's energies for the supercells, and not our DFT code's. The cells weren't relaxed again in our DFT code, which would usually change the energies only slightly. A capture's relaxation and emission peak are more sensitive to that."}, "notes": ["No charge more positive than +4 was calculated, though it may reach one, so a level may be missing, and the formation energy too high. Only the nearest neighbours are listed, so longer bonds may be left out. HSE06 often makes so wide a gap too narrow, by a few tenths of an eV or, in the widest, by over 2 eV, so levels may lie further from one edge or both than is given, and one just inside the true gap may be missed. The edges' error also passes into the formation energies of charged states, and of those with a shallow or localised carrier.", "The remaining notes are on the crystal's structure and ground state.", "A real form can lie above another if it is made at high pressure or temperature. DFT can also misrank two forms, as r²SCAN puts rutile above anatase, and hcp Co above bcc.", "The gap in r²SCAN is typically 20 to 30% too narrow, by our tests."], "caution": "Some of these results are doubtful; see the notes after them.", "values": {"host_band_gap_eV": 5.18, "stable_charges": [4, 2, 0, -1, -2], "further_charges_may_be_stable": true, "transition_levels": [{"charges": "+4/+2", "above_valence_band_eV": 1.62, "below_conduction_band_eV": 3.56}, {"charges": "+2/0", "above_valence_band_eV": 2.23, "below_conduction_band_eV": 2.95}, {"charges": "0/-1", "above_valence_band_eV": 2.29, "below_conduction_band_eV": 2.89}, {"charges": "-1/-2", "above_valence_band_eV": 2.78, "below_conduction_band_eV": 2.4}], "formation_energy_with_fermi_level_at_valence_band_top_eV": {"+4": -0.31, "+3": 1.37, "+2": 2.92, "+1": 5.23, "0": 7.37, "-1": 9.66, "-2": 12.44}, "formation_energy_with_fermi_level_in_mid_gap_eV": 7.08, "growth_for_these_energies": {"favours_the_defect": "most", "chemical_potentials_from_elements_at_0_K_eV": {"C": -2.12, "O": -1.24}, "in_equilibrium_with": ["elemental Se", "solid ZnO from the Materials Project", "solid ZnCO₃ from the Materials Project"]}, "unpaired_electrons": {"+4": 0, "+2": 0, "0": 0, "-1": 1, "-2": 0}, "capture_of_a_carrier": {"charge_before": -2, "captures": "hole", "zero_phonon_line_eV": 2.78, "relaxation_energy_eV": 1.27, "mean_phonon_energy_meV": 32, "huang_rhys_factor": 39.6, "classical_barrier_to_nonradiative_capture_eV": 0.45, "emission_peak_if_radiative_eV": 1.51, "emission_width_at_300_K_eV": 0.64}}, "structure": {"cell": {"a": 5.929, "b": 7.661, "c": 5.046}, "sites": [["Zn", "4a", 0, 0, 0], ["Se", "4c", 0.0271, 0.25, 0.484], ["O", "4c", 0.0743, 0.25, 0.8203], ["O", "8d", 0.1878, 0.0777, 0.3679]], "relaxed_in": "r²SCAN", "starting_structure": "a calculated one from the Materials Project"}, "ground_state": {"method": "r²SCAN", "program": "our DFT code", "energy_above_hull_meV_per_atom": 44, "magnetic_order": "none"}, "notes_on_the_results": {"notes": ["Charges from +4 to −2 were calculated, in a supercell of 80 atoms whose images lie 10.1 Å apart. There, at one mean-value k-point, away from Γ, VASP relaxed 22 defect structures with PBEsol, and then, with r²SCAN, the best at each charge that the defect held. A relaxation stops, often at its first step in the second functional, once it is predicted to gain under 4 meV more in the first or 8 meV in the second, and that gain is counted. One that runs out of steps may have up to 50 meV left. The size correction (after Kumagai and Oba) uses a static permittivity of 10 to 21 by axis. Of two sites it is on the one that is lowest at a charge of −2, by 0.49 eV in PBEsol. Its other charges were started only there, and on another site its levels may differ.", "Aligned by the mean electrostatic potential, HSE06's valence-band top lies 0.59 eV below r²SCAN's, and its conduction-band bottom 0.41 eV above r²SCAN's, whose gap is 4.18 eV with the supercell's settings. Unless it is said below, a deep level stays put while those edges move, so its depth changes by that edge's shift.", "The formation energies and levels are from single points in our DFT code with r²SCAN, at the same k-point, on the structures that VASP relaxed: the perfect cell's and the defect's at charges of +4, +3, +2, +1, 0, −1 and −2, and also as the trapped hole distorts it. The elements' energies are our DFT code's too, as the chemical potentials are. The structures, the spins, the orbitals that decide which states count and the relaxation that follows a capture are VASP's. So are r²SCAN's own gap and band edges above, and the energy by which the perfect crystal traps a carrier, which therefore compares only roughly with the energies here.", "The level (+4/+2) takes more than one electron at once, but there the charge +3 lies 0.06 eV higher, so near that a negative U isn't shown. The level (+2/0) takes more than one electron at once, but there the charge +1 lies 0.08 eV higher, so near that a negative U isn't shown.", "At a charge of −2, it has 2 Se at 1.85 to 2.00 Å and 2 Zn at 2.02 to 2.11 Å, where O had 1 Se at 1.73 Å and 2 Zn at 2.06 to 2.25 Å, and lies 0.3 Å off the site. At a charge of −1, with one unpaired electron and 65% of the atoms' spin on one C, it has 1 Se at 1.83 Å and 2 Zn at 1.98 to 2.04 Å, where O had 1 Se at 1.73 Å and 1 Zn at 2.06 Å. At a charge of 0, it has 1 O at 1.53 Å, 1 Se at 1.88 Å and 1 Zn at 2.07 Å, where O had 1 Se at 1.73 Å and 1 Zn at 2.06 Å, and lies 0.5 Å off the site, and one O atom has moved 0.9 Å towards the defect's site. At a charge of +2, it has 1 O at 1.24 Å, where O had 1 Se at 1.73 Å and 1 Zn at 2.06 Å (of which 1 Zn is now 3.28 Å away and 1 Se is now 2.02 Å away), and lies 1.1 Å off the site, and one O atom has moved 0.9 Å towards the defect's site. At a charge of +4, it has 1 O at 1.16 Å, where O had 1 Se at 1.73 Å and 1 Zn at 2.06 Å (of which 1 Zn is now 3.36 Å away and 1 Se is now 2.44 Å away), and lies 1.3 Å off the site, and 2 Se atoms have moved 0.9 Å off their sites.", "At a charge of −2 the defect can capture a hole from the valence-band top, which frees 2.78 eV. The atoms then move, by 6.8 amu^½ Å in mass-weighted distance, and give 1.27 eV to phonons, so the emission peaks at 1.51 eV. Of that relaxation, 0.27 eV is the correction for the cell's size, mostly for the ions' polarisation beyond it. The motion and its forces are only those within the cell. By the forces that set off that motion, the phonons' mean energy is 32 meV, and so the Huang–Rhys factor is 40. That makes the band 0.48 eV wide at half its height in the cold, and 0.64 eV at 300 K. The two states' parabolas cross 0.45 eV up, which is the classical barrier to capture without light. Any error in HSE06's gap passes into these energies. Stiff modes rule the phonons' mean energy, so the Huang–Rhys factor is a lower bound. The hole is taken from its band's edge, though by this method it first traps itself in this crystal, by 0.47 eV, which would lower the zero-phonon line by as much. In our tests in GaN, this method's emission peaks were 0.15 to 0.9 eV too low.", "O₂ is taken as no richer than at 1000 K and 1 bar, and all else is at 0 K. With the Fermi level less than 0.08 eV above the valence-band top its energy is below zero, so it would form until it had pushed the Fermi level back.", "The remaining notes are on the crystal's structure and ground state.", "The crystal lies 44 meV per atom above another structure of this formula, a measured one (COD 9017370) in space group Pbca."]}, "run_times": {"this_property": ["Our DFT code, r²SCAN single point (20 atoms, 54 k-points): 9 s on 4 vCPUs (Intel Xeon 6975P-C).", "Our DFT code, HSE06 single point with band energies (20 atoms, 24 k-points, bands at 3 k-points): 77 s on 16 vCPUs (Intel Xeon).", "Our DFT code, r²SCAN single point with band energies (20 atoms, 96 k-points, bands at 4 k-points): 12 s on 4 vCPUs (Intel Xeon).", "Our DFT code, r²SCAN DFPT Γ-point phonons, permittivity and Born charges with their ground state (20 atoms, 54 k-points, further k-points of its own for the field's response): 56 s on 16 vCPUs (AMD EPYC).", "pydefect, finite-size charge corrections, 33 runs: 2 to 5 s each on 4 vCPUs (AMD EPYC), summing to 83 s.", "Our DFT code, r²SCAN single point, 9 runs (80 atoms, 1 k-point): from 28 s (charged cell) to 2.7 min (spin-polarised, charged cell) on 4 vCPUs (Intel Xeon), summing to 11 min.", "Our DFT code, r²SCAN single point with band energies (20 atoms, 96 k-points, bands at 14 k-points): 27 s on 4 vCPUs (Intel Xeon).", "Its runs, timed or not, include those on the perfect crystal, and any on an element, but not those behind its hull of competing phases."]}}